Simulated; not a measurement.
{"formula": "BaCaMgAu2", "space_group": "I-4m2", "property": "Bader charges", "method": {"name": "r²SCAN, with Bader's analysis of the density", "program": "our DFT code", "known_error": "In our tests on over 100 crystals, our DFT code's and VASP's mean charges of an element differed by 0.01 e in the median, and by about 0.3 e at most, in perchlorates, where our DFT code's match a calculation with all the electrons."}, "notes": ["A Bader charge is not an oxidation state: in a salt it's usually smaller, and in an alloy it also counts how the atoms share the space.", "Our own script averages the atoms' charges, and gives any maximum of the density on a bond between two like atoms of a non-metal or metalloid to those atoms.", "Electrons between the atoms, as in an electride, count as an atom's unless the density has a maximum there.", "The values leave out spin–orbit coupling."], "values": {"mean_charges_e": {"Ba": 1.25, "Ca": 1.3, "Mg": 1.19, "Au": -1.87}, "mean_basin_volumes_Å3": {"Ba": 29.5, "Ca": 15.1, "Mg": 11.7, "Au": 42.0}}, "structure": {"cell": {"a": 4.63, "c": 13.096}, "sites": [["Ba", "2a", 0, 0, 0], ["Ca", "2c", 0, 0.5, 0.25], ["Mg", "2d", 0, 0.5, 0.75], ["Au", "4e", 0, 0, 0.3893]], "relaxed_in": "r²SCAN", "starting_structure": "a calculated one from the Alexandria database"}, "ground_state": {"method": "r²SCAN", "program": "our DFT code", "energy_above_hull_meV_per_atom": 82, "magnetic_order": "none"}, "run_times": {"this_property": ["Our DFT code, r²SCAN single point with Bader charges (5 atoms, 800 k-points): 22 s on 4 vCPUs (AMD EPYC)."]}}